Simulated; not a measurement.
{"formula": "Ni6SnGe", "space_group": "P4/mmm", "property": "plasma frequency and Fermi velocity", "method": {"name": "r²SCAN", "program": "The DFT code and BoltzTraP2 26.3.1", "known_error": "In our tests on 28 metals, its plasma frequencies missed the measured ones by 13% in the median and were mostly too high, most of all in the magnets Fe and FeSn, at 1.7 and 2.6 times the measured."}, "notes": ["BoltzTraP2 interpolated the bands from 216 irreducible k-points. The sums over the Fermi surface are at 300 K, without spin–orbit coupling. The plasma frequency is Drude's, unscreened. All electrons are taken to have one mean free path λ, which isn't calculated. Correlations that make electrons heavier are left out.", "These are the figures of the magnetic order that is given, and can change much with that order."], "caution": "The crystal's structure or ground state is in some doubt; see the notes after the results.", "structure": {"cell": {"a": 3.621, "c": 7.19}, "sites": [["Ni", "1a", 0, 0, 0], ["Ni", "1b", 0, 0, 0.5], ["Ni", "4i", 0, 0.5, 0.2636], ["Sn", "1c", 0.5, 0.5, 0], ["Ge", "1d", 0.5, 0.5, 0.5]], "relaxed_in": "r²SCAN", "starting_structure": "a calculated one from the Alexandria database"}, "values": {"plasma_frequency_eV": 1.93, "rms_fermi_velocity_1e5_m_per_s": 1.86, "resistivity_times_mean_free_path_1e-16_ohm_m2": 29.3, "lowest_plasma_frequency_eV": 1.9, "highest_plasma_frequency_eV": 1.98, "resistivity_times_mean_free_path_along_best_axis_1e-16_ohm_m2": 27.2, "resistivity_times_mean_free_path_along_worst_axis_1e-16_ohm_m2": 30.5, "spin_polarisation_of_current_percent": 7}, "ground_state": {"method": "r²SCAN", "program": "dft", "energy_above_hull_meV_per_atom": 9, "magnetic_order": "ferromagnetic", "kind_of_order_is_decided_in_this_method": false}, "notes_on_the_results": {"notes": ["The plasma frequency is 1.90 eV in the ab plane and 1.98 along c, with a root mean square of 1.93.", "The resistivity times λ is 30.5 × 10⁻¹⁶ Ω m² in the ab plane and 27.2 along c, with a harmonic mean of 29.3.", "The mean plasma frequency is 1.41 eV for the majority spin and 1.32 eV for the minority spin, which add in squares. In these sums the two spins have 0.09 and 0.39 states per eV and atom, with root-mean-square velocities of 3.09 and 1.41 × 10⁵ m/s. With one relaxation time, the current's spin polarisation is 7%, in favour of the majority spin.", "The remaining notes are on the crystal's structure and ground state.", "The magnetic order is undecided, since the lowest states are too close to rank with confidence. DFT often gives a metal weak moments that the real one lacks, so this one's may not be real."]}, "run_times": {"this_property": ["r²SCAN single point with band energies, 3 runs (8 atoms, 968 k-points, spin-polarised): from 10 s (bands at 90 k-points) to 18 s (bands at 320 k-points) on 16 vCPUs (AMD EPYC), summing to 46 s.", "BoltzTraP2, band interpolation and Boltzmann transport, 2 runs (8 atoms, 16 bands): 7 s (90 irreducible k-points) and 7 s (216 irreducible k-points) on 4 vCPUs (AMD EPYC).", "Together these used 13 vCPU-minutes."]}}